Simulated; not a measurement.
{"material": "amorphous Zr₀.₉La₀.₁O₁.₉₅ on SiGe", "family": "amorphous insulators on silicon, germanium and other cubic channels", "design": {"channel": "SiGe", "host": "Zr", "guest": "La", "share": 0.1, "nitrogen": 0}, "what": "one cell of amorphous Zr₀.₉La₀.₁O₁.₉₅", "formula": "La4Zr31O68", "method": "Quenched from the melt with the learned potential PET-MAD, which also gave the vibrations, and relaxed with its cell in r²SCAN (our DFT code). The gap with vibrations is from one snapshot, so its difference from the gap at rest is noisy. A gap is at Γ. It passes over one filled level for every 20 anions, and up to as many empty ones that are spread over fewer than ten atoms. The optical permittivity is from r²SCAN in VASP.", "check_against_measurements": {"summary": "This method failed its check, against internal photoemission from one group on 12 channels and photoemission from seven groups on silicon. Between channels, a change in the insulator's conduction edge over the channel's valence edge was 0.68 eV off (root mean square), where 0.5 was allowed and predicting no change gives 0.70. A change of insulator was 0.69 eV off for electrons, against 0.64, and 0.87 for holes, against 0.92. Without silica, both were about twice as far off as predicting no change. Against internal photoemission, the conduction edges of insulators other than silica lay 0.5 eV too low on silicon, on average, and 0.5 eV too high on germanium. Barriers for holes were 0.7 eV too high on average, and Al₂O₃'s and HfO₂'s on silicon 0.9 to 2.3 eV too high. Nine of the alloy channels weren't compared, SiGe among them. The channel's gap, which the barrier for electrons subtracts, is unchecked, as are the density, the permittivity and the bonds.", "properties": {}}, "caveats": ["By our own rule, a cell is partly crystallised if its cations' strongest Bragg peak is over half a perfect crystal's. Glassy ones have 0.15 to 0.4 of it, and some lie between.", "The hybrid's gaps of these glasses can miss those of real films by about 2 eV either way. Silica's is 9.9 eV against a measured 8.9 (Afanas'ev and Stesmans, 2000)."], "quench_ps": 14.4, "partly_crystallised": false, "density_g_cm3": 5.523, "optical_permittivity_zz": 4.613, "gap_ev": {"r2scan": 4.284, "hse06": 5.364, "dielectric_dependent_pbe0": 5.816, "dielectric_dependent_pbe0_with_vibrations": 5.243}, "cations": {"La": {"anions_around": 7.5, "median_bond_angstrom": 2.478}, "Zr": {"anions_around": 6.516, "median_bond_angstrom": 2.131}}, "largest_force_left_ev_angstrom": 0.055, "structure_from_learned_potential": {"lattice_angstrom": [[11.12, 0.0, 0.0], [0.0, 11.12, 0.0], [0.0, 0.0, 11.12]], "sites_fractional": [["La", 0.8181, 0.1646, 0.1903], ["O", 0.1934, 0.053, 0.4895], ["Zr", 0.6404, 0.2902, 0.9486], ["Zr", 0.4918, 0.6499, 0.3715], ["Zr", 0.6633, 0.8124, 0.6538], ["Zr", 0.1416, 0.428, 0.5782], ["O", 0.9906, 0.9335, 0.1907], ["O", 0.2917, 0.9216, 0.0067], ["O", 0.7045, 0.9951, 0.2505], ["O", 0.6771, 0.1649, 0.4454], ["O", 0.5345, 0.4927, 0.6614], ["O", 0.0286, 0.8601, 0.4402], ["Zr", 0.1565, 0.722, 0.4572], ["O", 0.5584, 0.7987, 0.3027], ["Zr", 0.6237, 0.998, 0.4128], ["O", 0.8225, 0.843, 0.0369], ["O", 0.1515, 0.5424, 0.4248], ["Zr", 0.8697, 0.7482, 0.455], ["O", 0.4271, 0.728, 0.0114], ["Zr", 0.4214, 0.3528, 0.6448], ["La", 0.8303, 0.9928, 0.8642], ["Zr", 0.6411, 0.3462, 0.4102], ["O", 0.5489, 0.2616, 0.7873], ["O", 0.0865, 0.6946, 0.2527], ["O", 0.8174, 0.3582, 0.3039], ["O", 0.7468, 0.8775, 0.4936], ["Zr", 0.7194, 0.5092, 0.6798], ["O", 0.5564, 0.9169, 0.0665], ["O", 0.8778, 0.5777, 0.4182], ["O", 0.0846, 0.8183, 0.0147], ["O", 0.8923, 0.2898, 0.8236], ["Zr", 0.5658, 0.0864, 0.7063], ["O", 0.4691, 0.3362, 0.4523], ["O", 0.017, 0.6832, 0.583], ["Zr", 0.0544, 0.2169, 0.8469], ["Zr", 0.2223, 0.4678, 0.8903], ["O", 0.4404, 0.0452, 0.8396], ["O", 0.2118, 0.0068, 0.2314], ["O", 0.0005, 0.0901, 0.7006], ["Zr", 0.3356, 0.1657, 0.4391], ["Zr", 0.9537, 0.7317, 0.1217], ["O", 0.8887, 0.5505, 0.1672], ["Zr", 0.0562, 0.0137, 0.3411], ["O", 0.096, 0.8575, 0.7753], ["O", 0.9945, 0.0838, 0.9608], ["Zr", 0.1177, 0.993, 0.0686], ["O", 0.1545, 0.6249, 0.8134], ["O", 0.5535, 0.9492, 0.5833], ["O", 0.2152, 0.6043, 0.0414], ["O", 0.434, 0.1638, 0.5975], ["Zr", 0.2268, 0.5807, 0.2189], ["Zr", 0.3562, 0.187, 0.9074], ["O", 0.2695, 0.7566, 0.5813], ["O", 0.3067, 0.5072, 0.6264], ["O", 0.1135, 0.4368, 0.221], ["O", 0.724, 0.141, 0.9886], ["O", 0.6957, 0.4753, 0.8649], ["Zr", 0.981, 0.7015, 0.7629], ["O", 0.7367, 0.3737, 0.5662], ["O", 0.4508, 0.0435, 0.3609], ["O", 0.3258, 0.3318, 0.8085], ["Zr", 0.44, 0.3482, 0.1743], ["Zr", 0.2346, 0.7535, 0.9283], ["O", 0.2054, 0.1608, 0.0065], ["O", 0.0654, 0.3666, 0.9797], ["O", 0.5698, 0.705, 0.7954], ["O", 0.3997, 0.5145, 0.2522], ["O", 0.7885, 0.3657, 0.0494], ["O", 0.8367, 0.8151, 0.7384], ["Zr", 0.6944, 0.8327, 0.1598], ["O", 0.2139, 0.1148, 0.7802], ["Zr", 0.1485, 0.9948, 0.6739], ["La", 0.8691, 0.2014, 0.5685], ["O", 0.4841, 0.2205, 0.0329], ["Zr", 0.8955, 0.4553, 0.9197], ["O", 0.6103, 0.3069, 0.2294], ["Zr", 0.9664, 0.4598, 0.3361], ["O", 0.3161, 0.7202, 0.3257], ["O", 0.3045, 0.2525, 0.2641], ["O", 0.2525, 0.2971, 0.5451], ["Zr", 0.7184, 0.4892, 0.1744], ["O", 0.1102, 0.3841, 0.7535], ["O", 0.0059, 0.3537, 0.4839], ["Zr", 0.5408, 0.5962, 0.9486], ["O", 0.7415, 0.1031, 0.6998], ["O", 0.915, 0.1031, 0.391], ["O", 0.7438, 0.6604, 0.5868], ["O", 0.6297, 0.9272, 0.8039], ["O", 0.6566, 0.6492, 0.095], ["O", 0.8305, 0.7655, 0.2716], ["O", 0.9437, 0.6322, 0.9475], ["La", 0.3885, 0.9041, 0.2032], ["O", 0.3509, 0.8052, 0.7935], ["O", 0.384, 0.5584, 0.857], ["Zr", 0.484, 0.8786, 0.9051], ["O", 0.8937, 0.5311, 0.7464], ["O", 0.0383, 0.1689, 0.1977], ["O", 0.6283, 0.5276, 0.3406], ["Zr", 0.1601, 0.283, 0.1403], ["O", 0.5568, 0.4421, 0.0506], ["O", 0.5083, 0.7027, 0.5425], ["Zr", 0.3958, 0.6572, 0.6827], ["O", 0.3014, 0.3784, 0.0482]]}, "structure_after_r2scan": {"lattice_angstrom": [[11.253, 0.218, 0.257], [0.218, 11.056, 0.129], [0.257, 0.129, 10.817]], "sites_fractional": [["La", 0.8248, 0.1533, 0.1785], ["O", 0.1847, 0.0657, 0.509], ["Zr", 0.6378, 0.2638, 0.9401], ["Zr", 0.4894, 0.6424, 0.3531], ["Zr", 0.6876, 0.8108, 0.6536], ["Zr", 0.1458, 0.4701, 0.5727], ["O", 0.9692, 0.9905, 0.2162], ["O", 0.2881, 0.9328, 0.0212], ["O", 0.6981, 0.9871, 0.2436], ["O", 0.6557, 0.1522, 0.4984], ["O", 0.559, 0.417, 0.5889], ["O", 0.0184, 0.8617, 0.4451], ["Zr", 0.1657, 0.7415, 0.4254], ["O", 0.5604, 0.8006, 0.3015], ["Zr", 0.6222, 0.9929, 0.4153], ["O", 0.8317, 0.8202, 0.0288], ["O", 0.2027, 0.5607, 0.4128], ["Zr", 0.8798, 0.73, 0.4357], ["O", 0.4104, 0.7165, 0.9684], ["Zr", 0.4017, 0.3658, 0.6731], ["La", 0.8546, 0.9734, 0.8737], ["Zr", 0.6382, 0.335, 0.4176], ["O", 0.4975, 0.2629, 0.8112], ["O", 0.0831, 0.704, 0.2547], ["O", 0.8035, 0.3499, 0.2895], ["O", 0.7539, 0.8708, 0.4813], ["Zr", 0.7153, 0.4987, 0.6564], ["O", 0.5539, 0.8932, 0.0535], ["O", 0.909, 0.5599, 0.3918], ["O", 0.0714, 0.8402, 0.0325], ["O", 0.9394, 0.3009, 0.8075], ["Zr", 0.5714, 0.1035, 0.6922], ["O", 0.4614, 0.3071, 0.3919], ["O", 0.0449, 0.6547, 0.5642], ["Zr", 0.0831, 0.2027, 0.8601], ["Zr", 0.2152, 0.4907, 0.8975], ["O", 0.4624, 0.0403, 0.8366], ["O", 0.1961, 0.9962, 0.2582], ["O", 0.0178, 0.0776, 0.7275], ["Zr", 0.331, 0.1804, 0.45], ["Zr", 0.9609, 0.7033, 0.1128], ["O", 0.8731, 0.5377, 0.1054], ["Zr", 0.0428, 0.0349, 0.3764], ["O", 0.0853, 0.8475, 0.79], ["O", 0.9885, 0.1011, 0.987], ["Zr", 0.1125, 0.0008, 0.0953], ["O", 0.2155, 0.6561, 0.7985], ["O", 0.5604, 0.9422, 0.5962], ["O", 0.1983, 0.6265, 0.0392], ["O", 0.4284, 0.1808, 0.6094], ["Zr", 0.2334, 0.5693, 0.2146], ["Zr", 0.3586, 0.1712, 0.9112], ["O", 0.2521, 0.8066, 0.5705], ["O", 0.3131, 0.5265, 0.6265], ["O", 0.0953, 0.4522, 0.2362], ["O", 0.7229, 0.1171, 0.9996], ["O", 0.6485, 0.4611, 0.831], ["Zr", 0.0008, 0.6833, 0.749], ["O", 0.7815, 0.3797, 0.534], ["O", 0.4484, 0.0435, 0.3778], ["O", 0.26, 0.3132, 0.8263], ["Zr", 0.4441, 0.3325, 0.1977], ["Zr", 0.2239, 0.7834, 0.9328], ["O", 0.2005, 0.1633, 0.0256], ["O", 0.0738, 0.3719, 0.9829], ["O", 0.5538, 0.7117, 0.7683], ["O", 0.4046, 0.5144, 0.2501], ["O", 0.7823, 0.3528, 0.0145], ["O", 0.8597, 0.8044, 0.7151], ["Zr", 0.6902, 0.8198, 0.1522], ["O", 0.2287, 0.0852, 0.8002], ["Zr", 0.1779, 0.9673, 0.6818], ["La", 0.8813, 0.2088, 0.6196], ["O", 0.4669, 0.2035, 0.0508], ["Zr", 0.9152, 0.4543, 0.9166], ["O", 0.6214, 0.2869, 0.2249], ["Zr", 0.957, 0.396, 0.3554], ["O", 0.3201, 0.7338, 0.2985], ["O", 0.2902, 0.241, 0.268], ["O", 0.2606, 0.3214, 0.5589], ["Zr", 0.7098, 0.4699, 0.1574], ["O", 0.0891, 0.486, 0.7554], ["O", 0.0281, 0.3504, 0.5161], ["Zr", 0.5307, 0.5704, 0.9354], ["O", 0.7137, 0.1783, 0.763], ["O", 0.8987, 0.1226, 0.4314], ["O", 0.7422, 0.6529, 0.5622], ["O", 0.6619, 0.9252, 0.8028], ["O", 0.6382, 0.639, 0.0859], ["O", 0.8318, 0.7476, 0.258], ["O", 0.9964, 0.6264, 0.9309], ["La", 0.3933, 0.9263, 0.2102], ["O", 0.335, 0.8547, 0.7802], ["O", 0.3978, 0.5016, 0.8397], ["Zr", 0.496, 0.8667, 0.885], ["O", 0.8597, 0.5476, 0.7593], ["O", 0.0295, 0.2223, 0.2531], ["O", 0.6262, 0.5136, 0.3324], ["Zr", 0.1586, 0.2984, 0.1502], ["O", 0.5547, 0.4238, 0.0524], ["O", 0.4782, 0.6785, 0.5271], ["Zr", 0.3678, 0.6942, 0.6761], ["O", 0.2907, 0.4136, 0.0831]]}, "run_times": ["r²SCAN and HSE06 on the channel's crystal in our DFT code (8 atoms): 40 s on 16 vCPUs (AMD EPYC).", "melt, quench and vibrations of the glass with PET-MAD, 6 runs (103 atoms): 1,222 to 3,414 s each on 4 vCPUs (AMD EPYC, Intel Xeon).", "r²SCAN relaxation of the glass in our DFT code, 6 runs (103 atoms): 112 to 885 s each on 16 vCPUs (AMD EPYC, Intel Xeon).", "levels of the glass in our DFT code, once with HSE06 and twice with dielectric-dependent PBE0, 6 runs (103 atoms): 249 to 346 s each on 16 vCPUs (AMD EPYC, Intel Xeon).", "melt and quench of the insulator on the channel with PET-MAD, 10 runs (219 atoms): 599 to 1,039 s each on 16 vCPUs (AMD EPYC, Intel Xeon).", "r²SCAN relaxation of the stack in our DFT code, 10 runs (219 atoms): 155 to 654 s each on 16 vCPUs (Intel Xeon)."]}